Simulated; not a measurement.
{"formula": "KPrSiS4", "space_group": "P2_1", "property": "lattice thermal conductivity", "of": {"temperature_K": 300}, "method": {"name": "the phonons' Boltzmann equation with three-phonon, four-phonon and isotope scattering, and wave-like tunnelling between branches, on forces from r²SCAN+rVV10", "program": "Our DFT code, phono3py 4.13 and FourPhonon 1.3, with our own scripts for the force constants", "known_error": "In our test of r²SCAN near 300 K on 44 crystals that are bonded in three dimensions, it lay typically 13% above single crystals' measured values and 50% above polycrystals', and one in ten was off by a factor of 2."}, "notes": ["The crystal is taken as perfectly ordered, and any mixing of its elements on one kind of site, as in a solid solution, would usually lower the conductivity, and greatly if their masses differ widely.", "The conductivity is a mean over directions, for the perfect lattice as it is at 0 K, whether or not that survives to this temperature.", "The force constants were fitted to the forces in 142 randomly displaced supercells, with Born charges found by perturbation theory in our DFT code with r²SCAN.", "The strongest bonds set the cubic forces' share, which says little of a loosely held atom.", "The carriers' medians are weighted by the heat that each mode carries, and that of the free path needn't be the product of the other two. These medians follow whichever modes still carry the heat, so more scattering can raise them.", "Branches are counted from the lowest at each wavevector.", "The phonons' mesh has 567 wavevectors, and a listed mode's share of the heat is that of all its equivalent wavevectors together. The modes nearest Γ also stand for the longer waves that the mesh misses, so their shares, and those of the lowest frequencies, depend on the mesh.", "Tunnelling between branches is in the conductivity, and is left out of the shares of the heat and of the medians.", "The 4f levels of Pr, which scatter phonons and hold heat in a real crystal, are left out.", "An element's sites are numbered in the order in which the structure lists them.", "Wavevectors q are in the reciprocal axes of the conventional cell.", "Our tests of these vibrations against measurement had no crystal with a partly filled 4f shell in the core.", "The remaining notes are on the crystal's structure and ground state.", "Pr is calculated as trivalent, with its 4f electrons held in the core, so their moment and levels are left out. Its PAW file is pslibrary's, regenerated with an added f projector that was set by agreement with VASP.", "The gap in r²SCAN+rVV10 is usually too narrow, but the 4f levels that are left out, above all Pr's and Tb's, can really lie inside a wide gap, and make the real one narrower still."], "structure": {"cell": {"a": 6.523, "b": 6.617, "c": 8.574, "beta": 107.72}, "sites": [["K", "2a", 0.2223, 0, 0.4324], ["Pr", "2a", 0.2706, 0.0132, 0.9487], ["Si", "2a", 0.2864, 0.4885, 0.1879], ["S", "2a", 0.0917, 0.4878, 0.3423], ["S", "2a", 0.1018, 0.456, 0.9367], ["S", "2a", 0.4834, 0.7506, 0.2221], ["S", "2a", 0.4847, 0.75, 0.7655]], "relaxed_in": "r²SCAN+rVV10", "starting_structure": "a calculated one from the Open Quantum Materials Database"}, "values": {"conductivity_W_per_m_K": 0.93, "conductivity_by_axis_W_per_m_K": {"a": 1.0, "b": 1.2, "c": 0.7}, "principal_conductivities_W_per_m_K": [0.62, 1.0, 1.2], "isotopically_pure_conductivity_W_per_m_K": 0.95, "conductivity_in_100_nm_grains_W_per_m_K": 0.75, "conductivity_by_axis_within_one_100_nm_grain_W_per_m_K": {"a": 0.8, "b": 0.98, "c": 0.53}, "frequency_below_which_heat_is_carried_in_100_nm_grains_cm-1": {"50%": 39, "90%": 193}, "percent_of_heat_by_the_lowest_three_branches_in_100_nm_grains": 74, "lattice_thermal_diffusivity_mm2_per_s": 0.64, "isochoric_heat_capacity_MJ_per_m3_K": 1.45, "heat_carriers": {"median_free_path_nm": 15, "median_speed_km_per_s": 2.0, "median_lifetime_ps": 6.6, "percent_of_heat_capacity_that_carries_half_the_heat": 0.71}, "frequency_below_which_heat_is_carried_cm-1": {"50%": 32, "90%": 173}, "percent_of_heat_by_frequency_cm-1": {"0 to 50": 73, "50 to 100": 12, "100 to 150": 3, "150 to 200": 4, "200 to 250": 2, "250 to 300": 2, "over 300": 4}, "percent_of_heat_by_branch": {"1": 28, "2": 26, "3": 25, "4": 2, "5": 0, "6": 1, "7 to 42": 17}, "modes_that_carry_the_most_heat": [{"branch": 3, "at": "q = (1/9, 0, 0)", "equivalent_wavevectors": 2, "frequency_cm-1": 24, "speed_km_per_s": 4.3, "lifetime_ps": 28, "percent_of_heat": 4.9}, {"branch": 3, "at": "q = (0, 1/9, 0)", "equivalent_wavevectors": 2, "frequency_cm-1": 24, "speed_km_per_s": 4.0, "lifetime_ps": 24, "percent_of_heat": 3.5}, {"branch": 1, "at": "q = (1/9, 1/9, 0)", "equivalent_wavevectors": 4, "frequency_cm-1": 17, "speed_km_per_s": 2.2, "lifetime_ps": 26, "percent_of_heat": 2.0}, {"branch": 3, "at": "q = (0, 0, 1/7)", "equivalent_wavevectors": 2, "frequency_cm-1": 21, "speed_km_per_s": 3.4, "lifetime_ps": 18, "percent_of_heat": 1.9}, {"branch": 2, "at": "q = (1/9, 0, 0)", "equivalent_wavevectors": 2, "frequency_cm-1": 14, "speed_km_per_s": 2.8, "lifetime_ps": 26, "percent_of_heat": 1.9}, {"branch": 2, "at": "q = (1/9, 1/9, 0)", "equivalent_wavevectors": 4, "frequency_cm-1": 21, "speed_km_per_s": 2.6, "lifetime_ps": 17, "percent_of_heat": 1.8}, {"branch": 2, "at": "q = (0, 0, 1/7)", "equivalent_wavevectors": 2, "frequency_cm-1": 14, "speed_km_per_s": 2.5, "lifetime_ps": 32, "percent_of_heat": 1.8}, {"branch": 3, "at": "q = (0, 1/9, 1/7)", "equivalent_wavevectors": 4, "frequency_cm-1": 28, "speed_km_per_s": 3.2, "lifetime_ps": 11, "percent_of_heat": 1.7}], "heat_capacity_weighted_anharmonic_linewidth_percent_of_frequency": 3.2, "cubic_forces_at_classical_thermal_displacements_percent_of_harmonic": 18, "four_phonon_percent_of_heat_carrying_phonons_scattering": 8, "tunnelling_percent_of_conductivity": 13}, "ground_state": {"method": "r²SCAN+rVV10", "program": "our DFT code", "energy_above_hull_meV_per_atom": 0, "magnetic_order_without_4f_moments": "none"}, "notes_on_the_results": {"notes": ["The direction of the lowest principal value lies 9° from the normal to a and b.", "The conductivity would be 9% higher without four-phonon scattering, and unchanged in the relaxation-time approximation.", "Our own correction for the longest sound waves, which phono3py's mesh samples poorly, gives 13% of the conductivity.", "The grains' walls are taken to scatter every phonon. The conductivity in grains includes 0.12 W/(m K) of tunnelling, which was calculated again with the walls' scattering added to the modes' widths. The values by axis within one grain include tunnelling.", "Tunnelling isn't calculated again for the mean values without four-phonon scattering and with one isotope of each element, but is held at 0.12 W/(m K).", "By the fitted force constants, the lowest optical mode at Γ is 74 cm⁻¹, with 36% of its kinetic energy on K, 34% on Pr and 29% on S (13% on S2); and the lowest mode of the waves that double the cell, at q = (0, 0, 1/2), is 27 cm⁻¹, moving the atoms mostly along b, with 51% of its kinetic energy on Pr and 38% on S (10% on S2). Under 40 cm⁻¹ the fit can be off by tens of cm⁻¹, and can hide a weak instability. A mode can be low because its atoms are heavy, so these shares needn't show which atom is held most loosely.", "A separate calculation of its harmonic spectrum, by frozen waves, found no imaginary mode at its own wavevectors."]}, "run_times": {"this_property": ["Drawing of randomly displaced supercells: 3 s on 4 vCPUs (AMD EPYC).", "Our DFT code, r²SCAN+rVV10 single point, 146 runs: from 7 s (42 atoms, 2×2×2 k-mesh) to 27 s (70 atoms, 12 k-points) on 16 vCPUs (AMD EPYC), summing to 33 min.", "Our DFT code, r²SCAN DFPT permittivity and Born charges with their ground state (14 atoms, 48 k-points, 128-point k-mesh for the field's response in a reduced basis, 384-point k-mesh for the sum of the electric susceptibility): 1.9 min on 16 vCPUs (AMD EPYC).", "phono3py and FourPhonon, phonon Boltzmann transport with three-phonon scattering and randomly sampled four-phonon processes, after a fit of force constants to given forces (14 atoms, 567 three-phonon q-points): 7.5 min on 16 vCPUs (AMD EPYC).", "Together these used 11 vCPU-hours."]}}